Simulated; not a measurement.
{"formula": "C8H12Li2N2O13", "space_group": "P2_1/m", "property": "band gap", "method": {"name": "HSE06, without phonons or spin–orbit coupling, but for the values that name the coupling", "program": "dft", "known_error": "In our tests on crystals other than halides to which it gave 4 to 6 eV, HSE06 missed 14 measured band gaps by 0.4 eV on average, nearly always too narrow, and 28 edges of absorption by as much, either way."}, "notes": ["HSE06's band edges were sought on its k-mesh, at points where the ground state's bands lie at or near their edges, and where its own levels pointed to a narrower gap. So a place that symmetry doesn't fix is usually taken from those bands, and is only rough.", "Coordinates of k are in the reciprocal axes of the conventional cell."], "values": {"band_gap_eV": 4.08, "gap_type": "indirect", "valence_top_at": "zone-boundary point k = (0.5, 0, −0.5)", "conduction_bottom_at": "zone-boundary point k = (0.5, 0, 0)", "least_direct_gap_eV": 4.12, "least_direct_gap_at": "near k = (0.44, 0, 0.33)", "band_gap_with_spin_orbit_eV": 4.08}, "structure": {"cell": {"a": 6.543, "b": 11.661, "c": 8.536, "beta": 99.93}, "sites": [["Li", "2e", 0.1259, 0.25, 0.4483], ["Li", "2e", 0.6645, 0.25, 0.4406], ["C", "4f", 0.1733, 0.0469, 0.9102], ["C", "4f", 0.256, 0.1505, 0.0103], ["C", "4f", 0.3882, 0.1506, 0.1597], ["C", "4f", 0.4879, 0.0519, 0.2627], ["O", "2e", 0.4357, 0.25, 0.5849], ["O", "2e", 0.9117, 0.25, 0.2374], ["O", "2e", 0.9213, 0.25, 0.6016], ["O", "4f", 0.0666, 0.0641, 0.7788], ["O", "4f", 0.1594, 0.0857, 0.4214], ["O", "4f", 0.2192, 0.5537, 0.9656], ["O", "4f", 0.3823, 0.5757, 0.6204], ["O", "4f", 0.4383, 0.5526, 0.2212], ["N", "2e", 0.196, 0.25, 0.9416], ["N", "2e", 0.4489, 0.25, 0.2265], ["H", "4f", 0.0324, 0.6844, 0.3298], ["H", "4f", 0.0605, 0.0372, 0.3525], ["H", "4f", 0.1297, 0.6835, 0.8292], ["H", "4f", 0.2372, 0.0334, 0.4986], ["H", "4f", 0.3305, 0.5552, 0.1061], ["H", "4f", 0.4685, 0.1835, 0.6533]], "relaxed_in": "r²SCAN+rVV10", "starting_structure": "a measured one from the Crystallography Open Database"}, "ground_state": {"method": "r²SCAN+rVV10", "program": "dft", "energy_above_hull_meV_per_atom": 116, "band_gap_eV": 2.86, "magnetic_order": "none"}, "notes_on_the_results": {"notes": ["Spin–orbit coupling doesn't change the gap in r²SCAN on this structure, and so is taken not to change HSE06's.", "The remaining notes are on the crystal's structure and ground state.", "Its volume ends 7% smaller than in the measured structure from which it began. The calculation leaves out thermal and zero-point expansion."]}, "run_times": {"this_property": ["HSE06 single point with band energies (74 atoms, 20 k-points, bands at 7 k-points): 38 s on 32 vCPUs (AMD EPYC).", "r²SCAN single point, 2 runs (74 atoms): 8 s (20 k-points) and 22 s (60 k-points) on 16 vCPUs (AMD EPYC).", "r²SCAN single point with band energies, 3 runs (74 atoms, 20 k-points): from 15 s (bands at 17 k-points) to 29 s (bands at 70 k-points) on 16 vCPUs (AMD EPYC), summing to 65 s.", "r²SCAN+SOC single point with band energies (74 atoms, 20 k-points, with a search for the band edges over many further k-points): 40 s on 16 vCPUs (AMD EPYC).", "Together these used 56 vCPU-minutes.", "Of these, the runs added for a study of the band edges with spin–orbit coupling (methods run: r²SCAN, r²SCAN+SOC) used 36 vCPU-minutes.", "A calculation may also rest on runs that weren't added for it."]}}